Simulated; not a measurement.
{"formula": "Ho4Ni13C4", "space_group": "Cmmm", "property": "Bader charges", "method": {"name": "r²SCAN, with Bader's analysis of the density", "program": "our DFT code", "known_error": "In our tests on ten compounds of lanthanides with 4f in the core, our DFT code's charge on the lanthanide was 0.03 to 0.08 e higher than VASP's, and no other element's differed by more."}, "notes": ["Sites are numbered by element in the order of the structure's list, and are given only where an element's atoms differ by 0.05 e or more.", "A Bader charge is not an oxidation state: in a salt it's usually smaller, and in an alloy it also counts how the atoms share the space.", "Our own script averages the atoms' charges, and gives any maximum of the density on a bond between two like atoms of a non-metal or metalloid to those atoms.", "Electrons between the atoms, as in an electride, count as an atom's unless the density has a maximum there.", "The remaining notes are on the crystal's structure and ground state.", "Ho is calculated as trivalent, with its 4f electrons held in the core, so their moment and levels are left out. Its PAW file is pslibrary's, regenerated with an added f projector that was set by agreement with VASP."], "structure": {"cell": {"a": 11.608, "b": 11.856, "c": 3.82}, "sites": [["Ho", "4g", 0.1524, 0, 0], ["Ho", "4i", 0, 0.3125, 0], ["Ni", "2c", 0.5, 0, 0.5], ["Ni", "4e", 0.25, 0.25, 0], ["Ni", "4g", 0.377, 0, 0], ["Ni", "8q", 0.1075, 0.1773, 0.5], ["Ni", "8q", 0.1823, 0.3919, 0.5], ["C", "4f", 0.25, 0.25, 0.5], ["C", "4j", 0, 0.0572, 0.5]], "relaxed_in": "r²SCAN", "starting_structure": "a calculated one from the Materials Project"}, "values": {"mean_charges_e": {"Ho": 1.62, "Ni": -0.2, "C": -0.98}, "charges_of_unlike_sites_e": {"Ho1": 1.68, "Ho2": 1.56, "Ni1": -0.35, "Ni2": 0.03, "Ni3": -0.45, "Ni4": -0.15, "Ni5": -0.19, "C1": -1.09, "C2": -0.87}, "mean_basin_volumes_Å3": {"Ho": 14.7, "Ni": 12.8, "C": 9.3}}, "ground_state": {"method": "r²SCAN", "program": "our DFT code", "energy_above_hull_meV_per_atom": 0, "magnetic_order_without_4f_moments": "none"}, "run_times": {"this_property": ["Our DFT code, r²SCAN single point with Bader charges (21 atoms, 324 k-points): 54 s on 16 vCPUs (AMD EPYC)."]}}